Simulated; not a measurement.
{"material": "amorphous B₅₅H₄₅ at 1.846 g/cm³", "family": "covalent amorphous films", "design": {"base": "B", "second": "H", "second_percent": 45, "third": null, "third_percent": 0, "fourth": null, "fourth_percent": 0, "packing": 101}, "nominal_atomic_percent": {"B": 55.0, "H": 45.0}, "method": "One cell of this glass, which learned potentials quenched from the melt and DFT then relaxed. One cell's values scatter about the glass's. Springs hindered gas molecules from forming while it was hot, and where there is Si they also hinder any O from bonding to C or H. The density is an input. So fast a quench leaves far more dangling bonds than a real film has, and the composition may really crystallise or unmix. VASP then calculated the cells in r²SCAN+rVV10 at one k-point, without spin. A cell counts as relaxed if no force is over 0.15 eV/Å. A learned potential proposes how the ions follow a strain or a field, and directions in which it slides are pinned. That can leave one cell's modulus a fifth too high. The moduli are Voigt's averages, an upper bound. Neighbours are counted within 0.4 Å of the sum of their covalent radii but not across four-membered rings, and their means are over the atoms other than hydrogen. The mean bond length averages each kind of bond's median, and leaves out bonds to hydrogen. The formation energy is from the elements' crystals and molecules, whose runs had their own cutoff and k-meshes, with no correction. The electrons' responses are plain r²SCAN's. The spectrum is of independent electrons on a finer mesh, with the empty bands raised by HSE06's shift. The index is at 633 nm, from ε∞ in a finite field, with that spectrum's dispersion. A defect's absorption can pull a cell's index below √ε∞.", "check_against_measurements": {"summary": "Against measurements on deposited films, at their measured densities, this method's mean error, and its root-mean-square error in a change, were: Young's modulus 15% high and 31% (9 cases, and 4 with no value); index 31% high and 76% (10 cases, and 7 with no value); dielectric constant κ 4% low and 23% (13 cases, and 1 with no value). Over amorphous materials of all sorts, they were 1% high and 2% for 50 bond lengths, and 1% high and 13% for 53 coordination numbers. The index did no better than predicting no change. No formation energy or thermal conductivity was compared.", "properties": {"Young's modulus": {"bar": "missed, with an error in a change of 31%, against a bar of 22% and 143% for predicting no change", "least_change_taken_as_resolved": "37%"}, "dielectric constant κ": {"bar": "missed, with an error in a change of 23%, against a bar of 15% and 40% for predicting no change", "least_change_taken_as_resolved": "27%"}, "mean bond length": {"bar": "missed, with an error in a change of 2.7% among films, against a bar of 2% and 22% for predicting no change", "least_change_taken_as_resolved": "4%"}, "mean coordination number": {"bar": "missed, with an error in a change of 13% (15% among films), against a bar of 10% and 69% for predicting no change", "least_change_taken_as_resolved": "17%"}}, "failed": {"refractive index": "an error in a change of 76%, against a bar of 3.5% and 18% for predicting no change"}}, "atoms_in_the_cell": {"B": 80, "H": 66}, "density_g_per_cm3": 1.846, "youngs_modulus_gpa": 146.623, "mean_coordination": 6.275, "mean_bond_length_angstrom": 1.752, "formation_energy_ev_per_atom": 0.109, "pressure_gpa": 21.694, "bulk_modulus_gpa": 133.168, "shear_modulus_gpa": 55.687, "failures": [], "structure_from_the_learned_potential": {"cubic_cell_side_angstrom": 9.427, "positions_angstrom": {"B": [[2.007, 7.411, 7.889], [9.095, 7.079, 3.567], [1.341, 0.1, 4.377], [0.806, 8.409, 3.203], [5.641, 3.699, 8.383], [3.915, 0.872, 9.348], [8.545, 8.697, 5.963], [4.433, 3.457, 5.424], [3.712, 7.338, 7.193], [0.387, 3.282, 8.545], [6.924, 1.118, 1.004], [8.004, 7.785, 4.678], [8.924, 5.977, 8.596], [8.734, 8.528, 0.945], [8.29, 2.632, 8.368], [8.411, 2.405, 3.674], [3.011, 0.693, 7.79], [3.401, 9.067, 1.047], [7.253, 1.525, 4.581], [7.008, 3.279, 7.342], [7.703, 1.187, 2.591], [1.407, 4.365, 4.492], [5.06, 4.979, 5.996], [7.945, 0.812, 5.981], [6.136, 4.778, 7.22], [2.172, 7.78, 0.161], [2.414, 5.44, 3.458], [3.829, 6.186, 5.997], [1.868, 2.78, 4.158], [3.413, 6.585, 4.38], [4.788, 0.459, 7.99], [1.585, 8.968, 8.322], [6.649, 5.422, 1.064], [0.252, 0.662, 5.708], [7.24, 7.787, 0.783], [3.797, 7.476, 0.622], [0.596, 4.774, 7.817], [5.44, 4.557, 4.383], [0.894, 0.588, 2.873], [2.518, 8.65, 6.957], [0.446, 4.733, 0.041], [0.655, 1.687, 4.266], [7.535, 4.654, 6.407], [5.803, 4.066, 0.557], [5.968, 5.46, 8.831], [5.009, 6.153, 4.762], [3.478, 2.385, 4.429], [8.707, 3.451, 0.47], [0.308, 8.115, 4.823], [2.994, 2.764, 2.849], [8.594, 0.775, 1.042], [4.459, 3.479, 3.427], [7.265, 3.894, 1.338], [2.533, 3.455, 5.55], [7.555, 9.277, 0.028], [4.691, 7.103, 8.678], [2.406, 5.477, 5.345], [7.348, 6.008, 7.595], [8.009, 7.841, 2.336], [3.493, 4.585, 6.444], [5.2, 8.279, 7.655], [8.85, 9.294, 2.433], [8.378, 5.188, 0.835], [8.819, 3.652, 7.056], [4.072, 9.082, 6.684], [3.114, 6.584, 8.787], [7.085, 9.168, 5.024], [4.852, 8.781, 9.376], [6.315, 8.159, 2.287], [1.732, 3.918, 2.904], [4.265, 5.366, 3.355], [3.263, 4.361, 2.329], [2.287, 0.5, 0.07], [6.088, 0.458, 2.376], [8.759, 2.059, 5.281], [6.12, 9.045, 0.879], [6.92, 2.885, 9.399], [7.377, 6.383, 9.351], [7.348, 9.069, 3.333], [8.862, 5.462, 6.909]], "H": [[1.674, 4.944, 7.46], [4.604, 3.196, 8.192], [4.945, 2.566, 6.005], [2.971, 5.436, 8.965], [1.486, 6.005, 5.832], [0.285, 4.553, 4.735], [9.234, 3.041, 5.996], [1.302, 2.558, 8.534], [6.548, 2.429, 6.692], [4.096, 6.89, 1.579], [0.918, 0.966, 6.614], [7.518, 4.724, 5.244], [5.622, 1.236, 7.727], [8.604, 8.208, 7.023], [6.196, 1.841, 0.25], [5.765, 7.025, 4.658], [6.255, 8.165, 7.199], [3.304, 4.618, 1.193], [0.11, 1.936, 3.064], [0.83, 3.884, 2.182], [0.065, 1.319, 0.577], [2.489, 0.118, 4.577], [0.941, 7.315, 5.391], [1.238, 6.796, 7.298], [7.424, 0.905, 7.006], [6.232, 5.939, 2.013], [5.349, 2.928, 2.895], [0.472, 9.298, 8.186], [7.122, 7.011, 7.053], [2.027, 2.937, 6.477], [7.138, 3.566, 2.432], [0.24, 8.029, 0.53], [1.398, 4.991, 0.655], [9.191, 2.882, 1.375], [2.657, 1.716, 7.329], [9.397, 5.961, 3.736], [3.108, 1.936, 2.041], [7.421, 6.779, 4.833], [1.621, 7.868, 2.553], [6.207, 2.038, 4.601], [2.2, 0.091, 1.341], [3.618, 9.214, 2.205], [9.29, 6.106, 6.05], [8.482, 3.558, 3.511], [5.133, 0.89, 2.895], [1.474, 1.179, 2.062], [5.983, 8.93, 5.316], [4.739, 5.857, 2.405], [9.403, 7.042, 8.665], [7.581, 9.304, 8.295], [3.307, 4.336, 7.568], [6.533, 4.394, 4.003], [8.995, 5.555, 1.772], [4.789, 5.835, 8.797], [1.638, 1.431, 0.361], [8.481, 1.501, 8.203], [4.862, 3.682, 1.109], [3.81, 1.281, 4.616], [5.484, 7.526, 2.786], [3.21, 7.699, 4.058], [4.319, 9.342, 5.573], [1.873, 6.288, 2.847], [2.039, 8.629, 5.917], [8.436, 6.676, 2.522], [1.495, 7.259, 0.949], [4.222, 1.89, 0.421]]}}, "structure_relaxed_by_dft": {"cubic_cell_side_angstrom": 9.427, "positions_angstrom": {"B": [[1.96, 7.362, 7.898], [9.007, 6.98, 3.782], [1.312, 0.186, 4.462], [0.749, 8.501, 3.334], [5.352, 3.782, 8.482], [3.882, 0.84, 9.406], [8.422, 8.736, 6.066], [4.471, 3.448, 5.292], [3.833, 7.33, 7.158], [0.34, 3.253, 8.408], [6.886, 1.061, 1.004], [7.984, 7.986, 4.663], [8.92, 5.975, 8.568], [8.781, 8.514, 0.992], [8.209, 2.655, 8.461], [8.431, 2.438, 3.705], [2.989, 0.668, 7.841], [3.018, 9.025, 0.943], [7.209, 1.509, 4.509], [6.809, 3.259, 7.501], [7.677, 1.177, 2.624], [1.796, 4.43, 4.765], [5.066, 4.95, 5.886], [7.844, 0.862, 6.022], [5.916, 4.792, 7.318], [2.109, 7.452, 0.138], [2.582, 5.553, 3.414], [3.988, 6.33, 5.849], [1.945, 2.762, 4.186], [3.685, 6.752, 4.177], [4.77, 0.468, 8.059], [1.617, 8.902, 8.406], [6.832, 5.254, 1.16], [0.159, 0.673, 5.812], [7.293, 7.709, 0.813], [3.707, 7.479, 0.602], [0.537, 4.8, 7.723], [5.543, 4.5, 4.267], [0.806, 0.694, 2.965], [2.559, 8.617, 6.991], [0.571, 4.696, 9.375], [0.64, 1.777, 4.362], [7.325, 4.659, 6.521], [5.831, 3.975, 0.651], [5.965, 5.445, 8.968], [5.221, 6.12, 4.621], [3.578, 2.275, 4.307], [9.031, 3.435, 0.502], [0.256, 8.288, 4.961], [2.992, 2.798, 2.775], [8.575, 0.76, 1.056], [4.51, 3.434, 3.363], [7.394, 3.659, 1.144], [2.732, 3.12, 5.608], [7.583, 9.218, 0.049], [4.685, 7.141, 8.679], [2.507, 5.961, 5.129], [7.239, 5.997, 7.702], [8.035, 7.814, 2.369], [3.315, 4.657, 6.056], [5.26, 8.354, 7.679], [8.825, 9.298, 2.471], [8.526, 5.081, 0.818], [8.658, 3.676, 7.087], [4.064, 9.085, 6.717], [3.179, 6.472, 8.679], [6.95, 9.191, 5.073], [4.835, 8.74, 9.363], [6.325, 8.086, 2.289], [1.798, 4.034, 3.028], [4.435, 5.387, 3.216], [3.302, 4.39, 2.291], [2.247, 0.839, 0.025], [6.033, 0.372, 2.365], [8.693, 2.108, 5.334], [6.113, 8.953, 0.861], [6.678, 2.79, 9.257], [7.436, 6.267, 0.018], [7.31, 9.053, 3.356], [8.715, 5.463, 6.868]], "H": [[1.516, 5.025, 7.165], [4.256, 3.359, 8.345], [4.991, 2.626, 5.998], [3.162, 5.305, 8.781], [1.624, 6.404, 5.727], [0.688, 4.55, 5.145], [9.092, 3.161, 5.956], [1.171, 2.474, 8.155], [6.429, 2.459, 6.743], [4.004, 6.998, 1.618], [0.815, 0.88, 6.763], [7.321, 4.703, 5.34], [5.568, 1.287, 7.825], [8.477, 8.141, 7.069], [6.102, 1.692, 0.146], [6.139, 6.839, 4.556], [6.339, 8.36, 7.257], [3.337, 4.66, 1.15], [0.133, 2.039, 3.102], [0.751, 4.16, 2.533], [0.017, 1.33, 0.569], [2.448, 0.234, 4.725], [0.802, 7.501, 5.601], [1.123, 6.847, 7.306], [7.249, 1.012, 7.007], [6.627, 5.719, 2.212], [5.381, 2.835, 2.851], [0.472, 9.204, 8.412], [6.987, 6.988, 7.163], [2.121, 2.71, 6.509], [7.269, 3.196, 2.194], [0.348, 8.06, 0.666], [1.565, 4.913, 0.524], [0.082, 2.873, 1.416], [2.663, 1.65, 7.309], [0.041, 5.909, 3.929], [3.057, 1.981, 1.95], [7.812, 6.743, 4.558], [1.394, 7.769, 2.676], [6.166, 2.034, 4.505], [1.697, 0.125, 0.895], [3.058, 9.066, 2.131], [9.143, 6.049, 5.958], [8.46, 3.596, 3.493], [5.033, 0.773, 2.831], [1.377, 1.234, 2.115], [5.825, 8.938, 5.257], [4.918, 5.759, 2.228], [9.311, 7.072, 8.581], [7.651, 9.273, 8.32], [3.069, 4.552, 7.191], [6.634, 4.258, 3.909], [9.077, 5.482, 1.785], [5.147, 6.24, 0.028], [1.85, 1.891, 0.352], [8.359, 1.514, 8.252], [4.982, 3.578, 1.328], [4.012, 1.19, 4.365], [5.518, 7.397, 2.734], [3.585, 7.862, 3.771], [4.269, 0.048, 5.632], [1.921, 6.277, 2.742], [2.02, 8.636, 5.988], [8.525, 6.654, 2.597], [1.421, 6.884, 0.897], [4.297, 1.818, 0.494]]}}, "run_times": ["melt and quenches on learned NEPs in LAMMPS, and an anneal on PET-MAD-S 1.6, 6 runs (146 to 148 atoms): 7,671 to 8,318 s each on 4 vCPUs (AMD EPYC).", "r²SCAN+rVV10 relaxation in VASP, 5 runs (146 to 148 atoms): 354 to 1,175 s each on 16 vCPUs (AMD EPYC, Intel Xeon).", "r²SCAN response to a field in VASP, 3 runs (146 to 148 atoms): 510 to 654 s each on 16 vCPUs (AMD EPYC, Intel Xeon).", "r²SCAN+rVV10 force constants in VASP, 3 runs (146 to 148 atoms): 512 to 875 s each on 16 vCPUs (AMD EPYC).", "r²SCAN+rVV10 elastic constants in VASP, 5 runs (146 to 148 atoms): 602 to 822 s each on 16 vCPUs (AMD EPYC, Intel Xeon).", "HSE06 levels in VASP, 3 runs (146 to 148 atoms): 48 to 51 s each on 16 vCPUs (AMD EPYC, Intel Xeon).", "r²SCAN optical spectrum in VASP, 3 runs (146 to 148 atoms): 189 to 227 s each on 16 vCPUs (AMD EPYC, Intel Xeon)."]}